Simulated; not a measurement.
{"formula": "Ca4NiZn", "space_group": "C2/c", "property": "magnetic moments under pressure", "method": {"name": "r²SCAN, from cells of slightly less and more volume with the shape and atoms relaxed, at 0 K", "program": "dft", "known_error": "In our tests of r²SCAN on three strongly magnetic metals, the net moment's fall with pressure was within 12% of the measured one in two of them, but three times too small in YFe₂, and in 29 crystals whose d ln m/d ln V was 1 or more, another meta-GGA found no magnetic order in half, and typically differed by a factor of two in the rest."}, "caution": "Some of these results are doubtful; see the notes after them.", "structure": {"cell": {"a": 9.286, "b": 13.657, "c": 6.452, "beta": 120.87}, "sites": [["Ca", "8f", 0.1192, 0.1743, 0.0881], ["Ca", "8f", 0.2095, 0.4373, 0.2905], ["Ni", "4e", 0, 0.0011, 0.25], ["Zn", "4e", 0, 0.6339, 0.25]], "relaxed_in": "r²SCAN", "starting_structure": "a calculated one from the Alexandria database"}, "values": {"log_moment_slope_with_log_volume": 3.64, "hydrostatic_bulk_modulus_GPa": 25.2}, "ground_state": {"method": "r²SCAN", "program": "dft", "energy_above_hull_meV_per_atom": 67, "magnetic_order": "ferromagnetic", "kind_of_order_is_decided_in_this_method": false}, "notes_on_the_results": {"notes": ["With 2% less and more volume (steps of 0.02 in ln V), and the shape and atoms relaxed, in the same magnetic order, the pressure changes by +0.52 and −0.49 GPa, which is a bulk modulus of 25.2 GPa. Each 1% of volume changes a by 0.35%, b by 0.37% and c by 0.49%, and the angles too.", "The integral of the spin density's size, which is 0.15 μB per atom, changes by −7.21% when squeezed and by +7.35% when stretched, so d ln m/d ln V is 3.64. The net moment changes by −0.011 and +0.006 μB per formula unit.", "Its elastic constants didn't settle whether the structure is mechanically stable, and these results are for it with its symmetry kept.", "The remaining notes are on the crystal's structure and ground state.", "The magnetic order is undecided, since the lowest states are too close to rank with confidence. DFT often gives a metal weak moments that the real one lacks, so this one's may not be real."]}, "run_times": {"this_property": ["r²SCAN relaxation in a fixed cell, 9 runs (12 atoms, 288 k-points, spin-polarised): from 97 s to 3.4 min (both of those: 2 steps) on 16 vCPUs, summing to 25 min."]}}